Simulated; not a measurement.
{"material": "ZrO2 with La on 12.5% of the cation sites and compensating vacancies on 3.12% of the O sites, as a (111) film at -2% biaxial strain", "wanted": "its permittivity, stiffness and piezoelectric constants", "series": ["ZrO2 with 2n La on cation sites and n anion vacancies, in a cell of 32 formula units, as a (111) film at -2% strain: the number n changes", "Fluorite oxides with 4 La on cation sites and 2 anion vacancies, in a cell of 32 formula units, as a (111) film at -2% strain: the host changes", "ZrO2 with 4 X on cation sites and 2 anion vacancies, in a cell of 32 formula units, as a (111) film at -2% strain: the element X changes", "ZrO2 with 4 La on cation sites and 2 anion vacancies, in a cell of 32 formula units, as a (111) film: the strain changes"], "method": "Plane-wave PAW DFT in our DFT code, at 0 K, in a neutral periodic cell of 32 formula units, Zr28La4O62, with a smooth cutoff centred at 570 eV (510 in HSE06). Structures were searched with the learned potential PET-MAD, and relaxed on the forces of r²SCAN+rVV10. The cations are in one fixed quasi-random arrangement. Vacancies and guest anions are on the lowest sites that a search of each stress-free phase found. The search for the tetragonal phase leans against forms in which Hf and Zr lose their eighth bond, so such a form can lie lower. The film is a bulk cell with no surfaces, whose plane is held at this strain from the same composition's stress-free polar phase (positive is tensile). It can stretch and shear out of that plane. The other phases are clamped to that plane, each in the lowest of the orientations that fit it best. One that wasn't found may last in an orientation that fits less well. Values in r²SCAN, PBEsol and LDA are each relaxed again in that functional, on its own lattice. Gaps are between the last filled and the first empty level on four k-points that include Γ, after a search for lower electronic states, and HSE06's are on the r²SCAN+rVV10 structures. Optical permittivities and Born charges are by perturbation theory, on k-points that our DFT code refines. The ions' harmonic response, the stiffness and the Berry phases are by finite differences on the k-point (¼, ¼, ¼).", "definitions": "Permittivities are relative and at fixed strain, stiffnesses are at fixed field, and piezoelectric constants are the proper ones. All are those of one domain, with no part from moving walls, hopping defects or a change of phase. Axes 1, 2 and 3 are x, y and z, which lie along or near each cell's a, b and c. In the polar phase a is the long axis, and c points along the polarisation as counted from the fluorite structure. The tetragonal phase has a cell like the fluorite's, and its fourfold axis is that of its largest shift, which is usually a. d33f is along the normal of the film, with the plane across it clamped. A mean is a third of the trace. Stiffnesses are the slopes of the stress in the strained state, and C13 is that of σ3. The effective polar frequency is that at which one vibration with all the Born charges' strength would give the ions' part of the permittivity. The shifts are means along axis 3, for a field or a strain along it, and linearity is tested only there. Coordinations are Hoppe's effective ones.", "known_errors": ["Mean errors of r²SCAN+rVV10 against measurements at room temperature, with marks that were set beforehand: monoclinic and polar fluorites' static permittivity, 17% on 4 values (mark 25%); bulk yttria-stabilised zirconia's static permittivity, 21% on 4 values (mark 20%) and 44% on 1 change with doping, which misses; doped tetragonal and cubic films' static permittivity, 41% on 6 values (mark 25%), which misses; yttria-stabilised zirconia's optical permittivity, 9% on 1 value (mark 10%).", "For HfO2 and its alloys alone, the sizes were off by these amounts: static permittivity −31 to +145% (8 values).", "For ZrO2 and its alloys alone, the sizes were off by these amounts: static permittivity −11 to +27% (6 values); optical permittivity +9% (1 value).", "Laboratories differ by up to about half on these permittivities. Stiffnesses, piezoelectric constants, strained films and uncompensated vacancies weren't checked against measurements.", "Against denser k-meshes, in one or two doped cells, the semilocal permittivities, stiffnesses and e33 moved by 0.2% at most, and the shears' e by under 2%, but the one k-point splits tetragonal HfO2's two equal principal values by up to 6%.", "In 16 polar cells VASP, along our DFT code's patterns of shifts, differed on average by 2.9% in the ions' part of ε33, 3.7% in e33 and 0.6% in C33.", "In 3 doped hafnias, the standard deviation between two or three quasi-random arrangements was 0 to 2% in the monoclinic phase's mean static permittivity, 1 to 5% in the polar one's, 18 to 39% in the tetragonal one's and 7 to 43% in e33.", "In 5 doped zirconias, the standard deviation between two or three quasi-random arrangements was 0 to 1% in the monoclinic phase's mean static permittivity, 1 to 10% in the polar one's, 2 to 7% in the tetragonal one's and 3 to 32% in e33."], "doubts": ["Some of these results are doubtful; see the notes after them."], "phases": {"polar orthorhombic (Pca2₁)": {"not_found": "It relaxed to a structure nearer to the tetragonal phase. It ended 0.27 Å rms from the pure tetragonal phase, with 1 atom over 0.7 Å from its sites, and 19% of the way to the polar phase."}, "tetragonal (P4₂/nmc)": {"orientation": "It has its fourfold axis at about 55° to the film's normal.", "mean_static_permittivity": {"r²SCAN+rVV10": 34.1, "r²SCAN": 35.5, "PBEsol": 36.5, "LDA": 37.3}, "static_permittivity_normal_to_the_film": {"r²SCAN+rVV10": 40.6, "r²SCAN": 42.4, "PBEsol": 43.6, "LDA": 45.1}, "static_permittivity's_principal_values": {"r²SCAN+rVV10": [22.6, 31.3, 48.6], "r²SCAN": [22.8, 32.5, 51.1], "PBEsol": [24.1, 33.1, 52.2], "LDA": [23.5, 32.2, 56.3]}, "mean_optical_permittivity": {"r²SCAN+rVV10": 4.98, "r²SCAN": 4.95, "PBEsol": 5.44, "LDA": 5.45}, "gap_eV": {"r²SCAN+rVV10": 4.33, "r²SCAN": 4.35, "PBEsol": 3.85, "LDA": 3.87, "HSE06": 5.47}, "lattice_constants_A": {"r²SCAN+rVV10": [5.234, 5.151, 5.137], "r²SCAN": [5.26, 5.164, 5.15], "PBEsol": [5.215, 5.138, 5.124], "LDA": [5.149, 5.096, 5.083]}, "share_of_Hf_and_Zr_with_eight_bonds_of_those_that_vacancies_allow": {"r²SCAN+rVV10": 0.52, "r²SCAN": 0.43, "PBEsol": 0.52, "LDA": 0.71}, "what_explains_them_in_r²SCAN+rVV10": {"angles_deg": [88.2, 88.8, 88.1], "volume_per_cation_site_A3": 34.58, "density_g_per_cm3": 6.156, "by_element": {"La": {"coordination": 7.5, "bond_A": 2.429, "bader_charge_e": 2.14, "mean_born_charge_e": 4.25, "shift_against_O_pm_per_MV_per_cm": 1.02}, "Zr": {"coordination": 6.7, "bond_A": 2.151, "bader_charge_e": 2.69, "mean_born_charge_e": 5.39, "shift_against_O_pm_per_MV_per_cm": 1.59}, "O": {"coordination": 3.4, "bond_A": 2.167, "bader_charge_e": -1.35, "mean_born_charge_e": -2.71}}, "mean_stress_in_the_plane_GPa": -2.6, "anions'_mean_tetragonal_shift_along_a_b_c_A": [0.17, 0.02, 0.02], "vacancies'_and_guest_anions'_sites": [{"what": "anion vacancy", "bonded_sites": ["Zr", "Zr", "Zr", "Zr"], "nearest_dopant_A": 4.0, "nearest_vacancy_A": 6.0}, {"what": "anion vacancy", "bonded_sites": ["Zr", "Zr", "Zr", "Zr"], "nearest_dopant_A": 4.1, "nearest_vacancy_A": 6.0}], "effective_polar_frequency_per_cm": 245, "ions'_part_of_the_permittivity_33": {"linear": 35.8, "between fields of ±1 MV/cm": 37.1}}}, "monoclinic (P2₁/c)": {"not_found": "It relaxed to a structure nearer to the cubic phase. It ended 0.40 Å rms from the pure cubic phase, with 6 atoms over 0.7 Å from its sites, and 22% of the way to the polar phase."}}, "changes": {"from": "ZrO2 with La on 12.5% of the cation sites and compensating vacancies on 3.12% of the O sites, as a (111) film at 0% biaxial strain", "the tetragonal phase's static permittivity normal to the film, with its fourfold axis at about 55° to the film's normal": {"r²SCAN+rVV10": 4.9, "r²SCAN": 3.5, "PBEsol": 6.3, "LDA": 13.4, "methods_agree_on_the_sign": "yes", "note": "In at least one method the other case's tetragonal cell is far from its pure phase."}}, "r²SCAN+rVV10_structure_of_the_tetragonal_phase": {"cell_A": [[10.464, 0.226, 0.089], [0.126, 10.301, 0.089], [0.126, 0.226, 10.271]], "fractional_positions": {"La": "0.0159 0.0004 0.0102; 0.2496 0.5121 0.2495; 0.4998 0.5043 0.5102; 0.4951 0.7516 0.7433", "Zr": "0.9943 0.9971 0.4987; 0.0008 0.2627 0.2494; 0.0062 0.2501 0.7499; 0.9987 0.5106 0.9990; 0.9933 0.4854 0.5003; 0.9809 0.7345 0.2668; 0.9905 0.7597 0.7536; 0.2415 0.0184 0.2528; 0.2622 0.0122 0.7527; 0.2746 0.2469 0.9967; 0.2572 0.2555 0.5089; 0.2610 0.4863 0.7693; 0.2479 0.7485 0.9806; 0.2470 0.7668 0.4798; 0.5147 0.0088 0.9874; 0.4896 0.9962 0.4788; 0.4927 0.2499 0.2504; 0.5085 0.2398 0.7391; 0.5134 0.5021 0.9993; 0.5109 0.7416 0.2506; 0.7557 0.0121 0.2609; 0.7662 0.0155 0.7623; 0.7534 0.2508 0.0142; 0.7512 0.2560 0.5114; 0.7492 0.4966 0.2533; 0.7668 0.5031 0.7612; 0.7441 0.7535 0.0031; 0.7446 0.7631 0.4964", "O": "0.1494 0.1644 0.1299; 0.0896 0.1101 0.3627; 0.1513 0.1172 0.6132; 0.1347 0.1400 0.8625; 0.0820 0.4126 0.1519; 0.1288 0.3588 0.3985; 0.1152 0.3905 0.6488; 0.1608 0.3877 0.9144; 0.1061 0.6278 0.4056; 0.1140 0.6259 0.8574; 0.1151 0.6747 0.1134; 0.1323 0.8688 0.3386; 0.0880 0.8411 0.5935; 0.1436 0.8727 0.8411; 0.4000 0.1109 0.1279; 0.3448 0.1306 0.3785; 0.4075 0.1197 0.6231; 0.3758 0.1268 0.8697; 0.3680 0.3681 0.1149; 0.3897 0.3659 0.3764; 0.3591 0.3596 0.6376; 0.4154 0.3724 0.8703; 0.3923 0.6557 0.1140; 0.3736 0.6500 0.3750; 0.3062 0.6264 0.6258; 0.3637 0.6089 0.8822; 0.2212 0.9106 0.0924; 0.3869 0.8898 0.3437; 0.3388 0.8905 0.6018; 0.3859 0.8848 0.8898; 0.6482 0.1133 0.1185; 0.5979 0.1216 0.3677; 0.6550 0.1213 0.6268; 0.6215 0.1382 0.8761; 0.6079 0.3706 0.1396; 0.6465 0.3681 0.3832; 0.6255 0.3693 0.6508; 0.6671 0.3917 0.8994; 0.6395 0.6168 0.1262; 0.6266 0.6313 0.3689; 0.6726 0.6246 0.6270; 0.6204 0.6284 0.8848; 0.5811 0.8608 0.1026; 0.6410 0.8735 0.3509; 0.5979 0.8720 0.5868; 0.6471 0.8895 0.8664; 0.8891 0.1349 0.1494; 0.8433 0.1155 0.3994; 0.9100 0.1194 0.6388; 0.8667 0.1413 0.8804; 0.8528 0.3793 0.1188; 0.8867 0.3737 0.3752; 0.8651 0.3693 0.6242; 0.9179 0.3887 0.8663; 0.8810 0.6223 0.1358; 0.8629 0.6187 0.3844; 0.9300 0.6121 0.6412; 0.8604 0.6327 0.8843; 0.8510 0.8693 0.1404; 0.8876 0.8718 0.3859; 0.8432 0.8746 0.6339; 0.8877 0.8760 0.8799"}}, "notes_on_the_results": {"doubts": ["In every method the tetragonal cell has distorted with the cell's own period, and only 43 to 71% of the Hf and Zr that could have eight bonds keep them. That can halve its permittivity."]}, "run_times": ["one phase's search with PET-MAD, and its r²SCAN+rVV10 relaxations in our DFT code, 3 runs (94 atoms): 1,568 to 2,652 s each on 4 vCPUs (AMD EPYC).", "one phase's search with PET-MAD, and its r²SCAN+rVV10 relaxations in our DFT code, 3 runs (94 atoms): 2,067 to 3,529 s each on 8 vCPUs (AMD EPYC).", "one phase's r²SCAN+rVV10 relaxations in our DFT code as a clamped film, with starts and steps from PET-MAD, 3 runs (94 atoms): 320 to 606 s each on 8 vCPUs (AMD EPYC, Intel Xeon).", "r²SCAN+rVV10 relaxations and responses to fields and strains, for 1 phase, in our DFT code (94 atoms): 2,290 s on 16 vCPUs (Intel Xeon).", "the phases relaxed again in r²SCAN, in our DFT code, with steps from PET-MAD (94 atoms): 168 s on 8 vCPUs (AMD EPYC).", "r²SCAN relaxations and responses to fields and strains, for 1 phase, in our DFT code (94 atoms): 472 s on 16 vCPUs (Intel Xeon).", "the phases relaxed again in PBEsol, in our DFT code, with steps from PET-MAD (94 atoms): 132 s on 8 vCPUs (AMD EPYC).", "PBEsol relaxations and responses to fields and strains, for 1 phase, in our DFT code (94 atoms): 389 s on 16 vCPUs (Intel Xeon).", "the phases relaxed again in LDA, in our DFT code, with steps from PET-MAD (94 atoms): 128 s on 8 vCPUs (Intel Xeon).", "LDA relaxations and responses to fields and strains, for 1 phase, in our DFT code (94 atoms): 381 s on 16 vCPUs (Intel Xeon).", "HSE06 single points in our DFT code, with a search for lower electronic states (94 atoms): 13 s on one H100."]}